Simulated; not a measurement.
{"formula": "Sc3PtAl3Ge2", "space_group": "P-62m", "property": "plasma frequency and Fermi velocity", "method": {"name": "r²SCAN", "program": "The DFT code and BoltzTraP2 26.3.1", "known_error": "In our tests on 28 metals, its plasma frequencies missed the measured ones by 13% in the median and were mostly too high, most of all in the magnets Fe and FeSn, at 1.7 and 2.6 times the measured."}, "notes": ["BoltzTraP2 interpolated the bands from 126 irreducible k-points. The sums over the Fermi surface are at 300 K, without spin–orbit coupling. The plasma frequency is Drude's, unscreened. All electrons are taken to have one mean free path λ, which isn't calculated. Correlations that make electrons heavier are left out."], "structure": {"cell": {"a": 6.688, "c": 4.063}, "sites": [["Sc", "3f", 0.4163, 0, 0], ["Pt", "1a", 0, 0, 0], ["Al", "3g", 0.7612, 0, 0.5], ["Ge", "2d", "1/3", "2/3", 0.5]], "relaxed_in": "r²SCAN", "starting_structure": "a calculated one from the Open Quantum Materials Database"}, "values": {"plasma_frequency_eV": 3.09, "rms_fermi_velocity_1e5_m_per_s": 3.75, "resistivity_times_mean_free_path_1e-16_ohm_m2": 20.8, "lowest_plasma_frequency_eV": 2.69, "highest_plasma_frequency_eV": 3.27, "resistivity_times_mean_free_path_along_best_axis_1e-16_ohm_m2": 19.1, "resistivity_times_mean_free_path_along_worst_axis_1e-16_ohm_m2": 25.3}, "ground_state": {"method": "r²SCAN", "program": "dft", "energy_above_hull_meV_per_atom": 0, "magnetic_order": "none"}, "notes_on_the_results": {"notes": ["The plasma frequency is 3.27 eV in the ab plane and 2.69 along c, with a root mean square of 3.09. On their own k-mesh, these sums have 0.45 states per eV and atom at the Fermi level.", "The resistivity times λ is 19.1 × 10⁻¹⁶ Ω m² in the ab plane and 25.3 along c, with a harmonic mean of 20.8."]}, "run_times": {"this_property": ["r²SCAN single point with band energies, 2 runs (9 atoms, 360 k-points): 21 s (bands at 56 k-points) and 30 s (bands at 126 k-points) on 4 vCPUs (AMD EPYC).", "r²SCAN single point with band energies (9 atoms, 360 k-points, bands at 320 k-points): 15 s on 16 vCPUs (AMD EPYC).", "BoltzTraP2, band interpolation and Boltzmann transport, 2 runs (9 atoms, 5 bands): 3 s (56 irreducible k-points) and 3 s (126 irreducible k-points) on 4 vCPUs.", "Together these used 7.8 vCPU-minutes."]}}